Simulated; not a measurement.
{"formula": "MgCrIr4Ga2", "space_group": "P4/mmm", "property": "magnetic moments under pressure", "method": {"name": "r²SCAN, from cells of slightly less and more volume with the shape and atoms relaxed, at 0 K", "program": "dft", "known_error": "In our tests of r²SCAN on three strongly magnetic metals, the net moment's fall with pressure was within 12% of the measured one in two of them, but three times too small in YFe₂, and in 29 crystals whose d ln m/d ln V was 1 or more, another meta-GGA found no magnetic order in half, and typically differed by a factor of two in the rest."}, "notes": ["The values leave out spin–orbit coupling.", "The remaining notes are on the crystal's structure and ground state.", "r²SCAN can give a metal moments that are too large, or that the real one lacks, and can choose the wrong order."], "structure": {"cell": {"a": 4.285, "c": 6.04}, "sites": [["Mg", "1a", 0, 0, 0], ["Cr", "1d", 0.5, 0.5, 0.5], ["Ir", "4i", 0, 0.5, 0.2568], ["Ga", "1b", 0, 0, 0.5], ["Ga", "1c", 0.5, 0.5, 0]], "relaxed_in": "r²SCAN", "starting_structure": "a calculated one from the Open Quantum Materials Database"}, "values": {"log_moment_slope_with_log_volume": 0.86, "hydrostatic_bulk_modulus_GPa": 229}, "ground_state": {"method": "r²SCAN", "program": "dft", "energy_above_hull_meV_per_atom": 0, "magnetic_order": "antiferromagnetic"}, "notes_on_the_results": {"notes": ["With 2% less and more volume (steps of 0.02 in ln V), and the shape and atoms relaxed, in the same magnetic order, the pressure changes by +4.81 and −4.36 GPa, which is a bulk modulus of 229 GPa. Each 1% of volume changes a by 0.33% and c by 0.35%.", "The integral of the spin density's size, which is 0.39 μB per atom, changes by −1.69% when squeezed and by +1.75% when stretched, so d ln m/d ln V is 0.86."]}, "run_times": {"this_property": ["r²SCAN relaxation in a fixed cell, 8 runs (16 atoms, 384 k-points, spin-polarised): from 20 s to 70 s (both of those: 2 steps) on 16 vCPUs, summing to 4.7 min."]}}